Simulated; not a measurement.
{"material": "amorphous Ti₆₂Ta₃₁Ni₇", "family": "amorphous metals", "design": {"base": "Ti", "second": "Ni", "second_percent": 7, "third": "Ta", "third_percent": 31, "fourth": null, "fourth_percent": 0}, "nominal_atomic_percent": {"Ni": 7.0, "Ta": 31.0, "Ti": 62.0}, "method": "One cell of this glass, which learned potentials quenched from the melt and DFT then relaxed. One cell's values scatter about the glass's. So fast a quench leaves more disorder than a real glass has, and the composition may really crystallise or unmix. VASP then calculated the cells in r²SCAN at one k-point, without spin. A cell counts as relaxed if no force is over 0.15 eV/Å. For the moduli, our DFT code relaxed the atoms of this cell further, to a tolerance of 0.01 eV/Å, in r²SCAN at one k-point, at VASP's volume and with spin treated as in VASP. No atom moved by more than 0.08 Å. Our DFT code then relaxed the atoms again under each of six strains, at ±1%. A cell gives no moduli if an atom then moves by over 0.15 Å. One k-point is coarse for a metal, so a finer mesh could move the moduli either way. The moduli are Voigt's averages, an upper bound. Neighbours are counted within the mean of their solid-angle shells, and their means are over the atoms. The mean bond length averages each kind of bond's median. The formation energy is from the elements' crystals and molecules, whose runs had their own cutoff and k-meshes, with no correction.", "check_against_measurements": {"summary": "Against measurements on amorphous metals, this method's mean error, and its root-mean-square error in a change, were: density 3% high and 9% (31 cases); Young's modulus 9% low and 17% (58 cases, and 2 with no value). Over amorphous materials of all sorts, they were 1% high and 2% for 50 bond lengths, and 1% high and 13% for 53 coordination numbers. No formation energy or thermal conductivity was compared. Magnetisations were compared almost only for alloys rich in Fe, Co and Ni. The spins start parallel, so a dilute alloy can keep a moment here and really be no ferromagnet, as Co₄₅Y₅₅ did, with 0.12 T. Moduli for which DFT relaxed the atoms under strain, as here, weren't compared with measurements. In those that were, a learned potential proposed how the atoms shift, which relaxes them less fully, and so gives stiffer values. So this record's method is probably further below measured moduli, on average, than that comparison shows.", "properties": {"density": {"bar": "missed, with an error in a change of 9%, against a bar of 5.5% and 80% for predicting no change", "least_change_taken_as_resolved": "10%"}, "Young's modulus": {"bar": "unchecked", "least_change_taken_as_resolved": "22%"}}}, "atoms_in_the_cell": {"Ni": 7, "Ta": 32, "Ti": 64}, "density_g_per_cm3": 8.714, "youngs_modulus_gpa": 76.135, "mean_coordination": 12.33, "mean_bond_length_angstrom": 2.892, "formation_energy_ev_per_atom": 0.088, "bulk_modulus_gpa": 134.972, "shear_modulus_gpa": 27.075, "failures": [], "structure_from_the_learned_potential": {"cubic_cell_side_angstrom": 12.121, "positions_angstrom": {"Ni": [[11.747, 11.095, 3.675], [6.806, 3.305, 8.109], [8.819, 0.652, 10.267], [8.957, 9.634, 5.954], [9.678, 11.66, 0.166], [2.824, 0.855, 1.151], [5.742, 4.484, 2.344]], "Ta": [[0.85, 9.414, 2.299], [2.568, 5.309, 10.65], [8.111, 8.717, 3.567], [11.823, 11.112, 6.157], [9.875, 2.687, 11.69], [6.013, 5.128, 6.402], [3.023, 9.944, 10.374], [5.59, 9.136, 2.559], [5.214, 11.632, 6.706], [9.284, 2.14, 8.42], [7.045, 1.878, 5.924], [3.134, 5.253, 6.955], [0.286, 3.125, 10.44], [6.743, 7.628, 10.422], [5.764, 9.894, 12.059], [6.488, 0.815, 8.946], [9.756, 7.358, 9.877], [1.354, 4.874, 1.243], [5.053, 11.941, 2.047], [3.533, 0.205, 8.815], [0.802, 6.241, 5.529], [8.694, 5.674, 11.703], [7.463, 3.266, 10.492], [8.803, 4.204, 6.446], [4.471, 1.109, 4.496], [10.287, 9.81, 1.927], [2.804, 2.983, 11.914], [0.72, 10.78, 8.833], [4.547, 2.445, 7.14], [2.173, 2.946, 5.5], [7.748, 11.0, 1.844], [2.346, 2.955, 8.634]], "Ti": [[12.03, 1.36, 4.268], [1.126, 8.074, 7.358], [5.576, 7.485, 7.789], [9.288, 6.675, 2.284], [4.775, 2.579, 10.116], [10.158, 4.502, 9.339], [7.566, 4.839, 3.973], [10.63, 4.472, 1.624], [3.187, 7.373, 9.025], [11.292, 0.515, 10.596], [7.824, 10.62, 10.492], [5.0, 3.648, 4.485], [5.629, 5.053, 11.539], [7.048, 1.683, 3.025], [0.184, 6.811, 2.828], [0.462, 8.02, 9.946], [3.948, 10.36, 4.399], [0.357, 4.052, 3.684], [9.92, 1.308, 6.024], [1.424, 9.303, 5.015], [0.294, 2.375, 1.215], [10.174, 11.582, 8.321], [7.9, 11.477, 7.098], [7.749, 5.753, 8.688], [11.609, 3.748, 6.6], [9.408, 11.367, 4.24], [9.855, 1.099, 2.06], [5.504, 10.095, 9.124], [3.155, 9.852, 7.403], [10.567, 6.298, 7.258], [2.364, 0.238, 6.278], [10.712, 9.011, 7.648], [0.168, 11.955, 1.295], [0.641, 10.082, 11.747], [3.868, 5.539, 1.357], [4.962, 5.019, 8.967], [1.787, 7.592, 0.3], [7.958, 8.823, 8.253], [2.093, 12.072, 3.355], [0.722, 5.429, 8.569], [9.584, 3.043, 3.917], [7.855, 3.666, 1.248], [10.834, 8.502, 4.629], [2.864, 5.324, 3.967], [5.595, 6.767, 4.094], [6.666, 11.377, 4.398], [11.119, 7.737, 0.311], [1.808, 0.513, 10.924], [0.096, 1.288, 7.917], [7.331, 0.996, 0.13], [6.546, 6.703, 1.344], [8.398, 8.585, 0.395], [11.705, 5.545, 11.304], [5.223, 2.535, 0.986], [8.174, 6.988, 5.922], [3.001, 7.87, 2.911], [4.32, 7.616, 11.689], [4.655, 0.134, 11.341], [10.336, 5.638, 4.66], [2.824, 2.822, 2.698], [6.291, 9.086, 5.768], [10.432, 9.891, 10.608], [3.494, 7.71, 5.727], [3.118, 10.252, 1.058]]}}, "structure_relaxed_by_dft": {"cubic_cell_side_angstrom": 12.086, "positions_angstrom": {"Ni": [[11.701, 11.269, 3.779], [6.937, 3.339, 8.141], [8.713, 0.796, 10.349], [9.006, 9.518, 6.002], [9.582, 11.761, 0.251], [2.746, 0.83, 1.035], [5.74, 4.389, 2.438]], "Ta": [[0.94, 9.488, 2.584], [2.559, 5.327, 10.501], [8.097, 8.543, 3.494], [11.392, 11.322, 6.229], [9.885, 2.645, 11.84], [6.038, 5.168, 6.404], [2.974, 9.979, 10.364], [5.572, 9.143, 2.561], [5.192, 11.594, 6.66], [9.269, 1.721, 8.136], [6.989, 1.835, 5.953], [3.214, 5.398, 7.036], [0.278, 3.065, 10.422], [6.466, 7.565, 10.299], [5.607, 9.776, 11.979], [6.515, 0.78, 8.887], [9.712, 7.357, 9.743], [1.285, 5.025, 0.958], [4.933, 11.968, 2.103], [3.49, 0.272, 8.764], [0.895, 6.35, 5.501], [8.657, 5.579, 11.6], [7.472, 3.166, 10.501], [8.774, 4.104, 6.447], [4.363, 1.113, 4.556], [10.275, 9.735, 1.875], [2.772, 2.951, 11.812], [0.735, 10.735, 8.607], [4.589, 2.468, 7.173], [2.164, 3.113, 5.562], [7.646, 10.868, 1.704], [2.365, 2.994, 8.567]], "Ti": [[12.021, 1.658, 4.174], [1.468, 7.82, 7.551], [5.505, 7.55, 7.657], [9.221, 6.517, 2.205], [4.756, 2.615, 10.084], [10.009, 4.106, 9.174], [7.6, 4.914, 3.972], [10.727, 4.569, 1.491], [3.552, 7.493, 9.383], [11.103, 0.496, 10.487], [7.791, 10.671, 10.586], [5.118, 3.586, 4.545], [5.646, 4.973, 11.571], [7.036, 1.723, 3.108], [0.249, 6.9, 2.792], [0.375, 8.178, 9.911], [3.749, 10.371, 4.249], [0.645, 4.265, 3.559], [9.652, 1.266, 5.508], [1.307, 9.563, 5.351], [0.334, 2.399, 1.323], [9.948, 11.073, 8.545], [7.914, 11.421, 6.936], [7.77, 5.751, 8.66], [11.484, 3.535, 6.48], [9.354, 11.047, 4.123], [9.809, 1.095, 2.253], [5.531, 10.142, 9.027], [3.199, 9.872, 7.385], [10.511, 6.074, 7.326], [2.153, 0.292, 6.218], [10.897, 8.75, 7.362], [0.005, 11.97, 1.187], [0.662, 10.067, 11.833], [3.824, 5.211, 1.411], [5.091, 5.125, 9.032], [1.806, 7.777, 0.217], [7.94, 8.827, 8.281], [2.005, 0.069, 3.286], [0.695, 5.23, 8.384], [9.602, 3.216, 3.694], [7.862, 3.685, 1.313], [10.844, 8.507, 4.488], [3.135, 5.34, 4.11], [5.667, 6.843, 4.155], [6.62, 11.311, 4.299], [10.99, 7.597, 0.256], [1.726, 0.491, 10.824], [0.154, 1.326, 8.089], [7.276, 1.088, 0.282], [6.528, 6.527, 1.523], [8.227, 8.399, 0.359], [11.581, 5.546, 10.962], [5.182, 2.511, 1.001], [8.255, 7.011, 5.966], [3.111, 7.703, 2.732], [4.359, 7.414, 12.059], [4.724, 0.136, 11.307], [10.428, 5.636, 4.599], [2.901, 2.776, 2.719], [6.341, 9.106, 5.699], [10.313, 9.812, 10.923], [3.485, 7.826, 5.507], [3.07, 10.285, 1.091]]}}, "run_times": ["tight r²SCAN relaxation in our DFT code, 3 runs (97 to 103 atoms): 136 to 153 s each on 16 vCPUs (AMD EPYC, Intel Xeon).", "r²SCAN relaxations in our DFT code at a strain of each sign, 14 runs (97 to 103 atoms): 122 to 189 s each on 16 vCPUs (AMD EPYC, Intel Xeon)."]}